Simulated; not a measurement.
{"formula": "Rb2Mg5P4", "space_group": "Cmcm", "property": "spin–orbit splittings at the band edges", "method": {"name": "r²SCAN with spin–orbit coupling", "program": "dft", "known_error": "In our tests on 11 semiconductors with no atom heavier than tellurium, r²SCAN's split-off energies were typically 5% under the measured ones (in Carrier and Wei, arXiv:cond-mat/0403409), while its gaps are usually too narrow, and its spin splittings have had only one test against measurement (Sakano et al., arXiv:1205.3005)."}, "notes": ["The bands, and so the gap, were made self-consistent with spin–orbit coupling, with no atom moved.", "The crystal has an inversion, which with time reversal keeps every level twofold, so no band's spins are split.", "The remaining notes are on the crystal's structure and ground state.", "The gap in r²SCAN is typically 20 to 30% too narrow, by our tests."], "structure": {"cell": {"a": 11.937, "b": 7.179, "c": 12.048}, "sites": [["Rb", "8e", 0.2108, 0, 0], ["Mg", "4c", 0, 0.0087, 0.25], ["Mg", "8f", 0, 0.3576, 0.6084], ["Mg", "8g", 0.1458, 0.3754, 0.25], ["P", "8f", 0, 0.2773, 0.0982], ["P", "8g", 0.1549, 0.7456, 0.25]], "relaxed_in": "r²SCAN", "starting_structure": "a guess, made by putting other elements into another crystal's structure, and relaxing or resizing it with learned potentials"}, "values": {"r²SCAN_gap_without_the_coupling_eV": 2.56, "r²SCAN_gap_with_the_coupling_eV": 2.56, "valence_top_at": "Γ", "conduction_bottom_at": "Γ", "valence_spin_splitting_meV": 0, "valence_spin_splitting_coefficient_α_eV_Å": 0, "conduction_spin_splitting_meV": 0, "conduction_spin_splitting_coefficient_α_eV_Å": 0}, "ground_state": {"method": "r²SCAN", "program": "dft", "energy_above_hull_meV_per_atom": 0, "magnetic_order": "none"}, "notes_on_the_results": {"notes": ["Without the coupling, neither edge is a threefold level that lies clear of the other bands, so no split-off energy is given."]}, "run_times": {"this_property": ["r²SCAN+SOC single point with band energies (22 atoms, 16 k-points, with a search for the band edges over many further k-points): 22 s on 16 vCPUs (AMD EPYC)."]}}